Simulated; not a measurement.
{"formula": "ZrSiS", "space_group": "P4/nmm", "property": "relaxed structure and ground state", "method": {"name": "vdW-DF2", "program": "VASP 6.6.1", "in_general": "The crystal is relaxed with density functional theory in VASP, a plane-wave PAW code, using vdW-DF2, a nonlocal van der Waals functional, with spin. DFT starts from a learned potential's guess (PET-MAD or PET-OMat) where that lies near the starting structure, and from the starting structure too where the guess goes far. A few collinear magnetic orders are tried wherever a moment survives, and the relaxation keeps the starting symmetry unless such an order lowers it. All this is at 0 K, for perfectly ordered crystals, without zero-point energy, spin–orbit coupling or a Hubbard U. VASP gives the energies, forces and stresses, and our own optimiser moves the atoms and the cell, with the stress corrected for the finite cutoff."}, "values": {"volume_Å3_per_atom": 18.46, "density_g_per_cm3": 4.54, "formation_energy_eV_per_atom": -1.1, "band_gap_eV": 0.0, "magnetic_order": "none"}, "structure": {"origin_choice": 2, "cell": {"a": 3.639, "c": 8.364}, "sites": [["Zr", "2c", 0.25, 0.25, 0.2648], ["Si", "2a", 0.75, 0.25, 0], ["S", "2c", 0.25, 0.25, 0.6251]], "relaxed_in": "vdW-DF2", "starting_structure": "a measured one from the Crystallography Open Database", "before_relaxation": {"space_group": "P4/nmm", "origin_choice": 2, "cell": {"a": 3.55, "c": 8.07}, "sites": [["Zr", "2c", 0.25, 0.25, 0.271], ["Si", "2a", 0.75, 0.25, 0], ["S", "2c", 0.25, 0.25, 0.622]]}}, "measured": ["Measured at an unlisted temperature: a = 3.550 Å and c = 8.070 Å (Onken et al., Zeitschrift für anorganische und allgemeine Chemie 333, 267, 1964; COD 1538429). The relaxed volume is 8.9% larger. In the measured cell, the relaxed fractional coordinates put every atom within 0.05 Å of its measured place."], "notes_on_the_results": {"notes": ["Relaxed ZrSiS: space group P4/nmm, 6 atoms in the primitive cell, 18.46 Å³ per atom, 4.54 g/cm³", "Neighbours: Zr has 5 S (4 at 2.73 and 1 at 3.01 Å), 4 Si at 2.87 Å and 4 Zr at 3.64 Å. Si has 4 Si at 2.57 Å and 4 Zr at 2.87 Å. S has 5 Zr (4 at 2.73 and 1 at 3.01 Å) [SZr₅ square pyramid].", "Formation energy: −1.100 eV per atom, from hcp Zr (space group P6_3/mmc), Si (space group Fd-3m) and orthorhombic S₈ (space group Fddd).", "Magnetism: no moments. No lower state came from starting with parallel spins.", "Band gap (vdW-DF2): none, as the valence and conduction bands overlap, by at least 0.34 eV. The density of states at the Fermi level, averaged over about 0.1 eV, is 0.12 per eV per atom."]}, "run_times": {"this_calculation": ["VASP, vdW-DF2 single point, 4 runs (6 atoms): from 23 s (75 k-points, spin-polarised, light settings) to 63 s (216 k-points, spin-polarised, light settings) on 16 vCPUs, summing to 2.5 min.", "The learned potential PET-OMat, finite-difference Hessian to precondition DFT's relaxation (6 atoms): 10 s on 4 vCPUs (AMD EPYC).", "VASP, vdW-DF2 relaxation (6 atoms, 192 k-points, 4 steps): 2.0 min on 16 vCPUs (AMD EPYC).", "VASP, vdW-DF2 single point with band energies (6 atoms, 384 k-points, bands at 504 k-points): 2.0 min on 16 vCPUs (Intel Xeon).", "Together these used 1.7 vCPU-hours."]}}